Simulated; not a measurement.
{"formula": "CuMgP2O7", "space_group": "C2", "property": "orbital make-up of the electronic states", "method": {"name": "r²SCAN+U (U = 3 eV on Cu), with Löwdin's projections of the states", "program": "our DFT code", "known_error": "In our tests on eleven compounds of Cr to Ni, VASP's U, which acts on other orbitals than our DFT code's, gave the d states 1 to 9 points more of the valence edge, in one made the lowest empty state another band's, and moved the d states' centre up by up to 0.4 eV and the anion's p down by up to 0.6 in the five where those were compared, while another choice of orbitals often changes a share by 10 to 60% of itself."}, "notes": ["Our DFT code projects the states on free atoms' orbitals, made orthogonal by Löwdin's method, and our own script averages over energy, so counts and shares are approximate.", "A shell's centre is the mean energy of the middle 80% of its filled states, over all its element's atoms, and its marks are the means around their 10% and 90% points. Its count includes its share of the bonds, so a formally empty shell has one too.", "What a shell has below the lowest energy that is counted, as in the 2s bands of N, O and F, is left out, so its count can be short.", "Energies are from the valence-band top, and states are counted down to −12 eV. A shell may have gaps between its marks, so its centre is a mean and needn't be a level. Weight in a distant band can pull a mark far out, and the centre too.", "The U lowers the filled states of the shell that it acts on and raises the empty ones, so these figures depend on its size.", "The shares of the highest filled and the lowest empty state are means over any states that are degenerate with them. Those within 0.3 eV can differ, since a flatter band nearby can outweigh that state.", "The rest of the states lies in shells that aren't named, such as most elements' outer s, or in no orbital, as between the atoms. Most metals' empty p shells aren't projected on, so their neighbours' counts and shares take in part of that weight.", "The remaining notes are on the crystal's structure and ground state.", "In our tests on ten oxides and oxychlorides of divalent Cu, the gap in r²SCAN with a U missed measured ones by 0.4 eV on average, and was from 1.0 too narrow to 0.4 too wide.", "r²SCAN+U can choose the wrong magnetic order, or give one to a crystal that really has none."], "caution": "The crystal's structure or ground state is in some doubt; see the notes after the results.", "values": {"filled_shells": {"Cu 3d": {"electrons_per_atom": 9.2, "centre_eV": -3.14, "lower_mark_eV": -5.3, "upper_mark_eV": -1.3}, "P 3p": {"electrons_per_atom": 1.1, "centre_eV": -5.47, "lower_mark_eV": -9.5, "upper_mark_eV": -2.3}, "O 2p": {"electrons_per_atom": 5.1, "centre_eV": -2.96, "lower_mark_eV": -6.8, "upper_mark_eV": -0.5}}, "shares_within_0.3_eV_of_the_valence_band_top_percent": {"O 2p": 92, "Cu 3d": 6, "the rest": 2}, "shares_within_0.3_eV_of_the_conduction_band_bottom_percent": {"Cu 3d": 73, "O 2p": 21, "P 3p": 1, "the rest": 5}, "shares_of_the_highest_filled_state_percent": {"O 2p": 98, "Cu 3d": 1, "the rest": 1}, "shares_of_the_lowest_empty_state_percent": {"Cu 3d": 75, "O 2p": 19, "P 3p": 1, "the rest": 5}}, "structure": {"cell": {"a": 6.589, "b": 8.199, "c": 4.535, "beta": 106.22}, "sites": [["Cu", "2a", 0, 0, 0], ["Mg", "2a", 0, 0.3759, 0], ["P", "4c", 0.2093, 0.6977, 0.4078], ["O", "2b", 0, 0.7373, 0.5], ["O", "4c", 0.1198, 0.1883, 0.2837], ["O", "4c", 0.1947, 0.5405, 0.2355], ["O", "4c", 0.2305, 0.8465, 0.2124]], "relaxed_in": "r²SCAN+U (U = 3 eV on Cu)", "starting_structure": "a calculated one from the Open Quantum Materials Database"}, "ground_state": {"method": "r²SCAN+U", "program": "our DFT code", "energy_above_hull_meV_per_atom": 21, "magnetic_order": "antiferromagnetic"}, "notes_on_the_results": {"notes": ["The remaining notes are on the crystal's structure and ground state.", "The crystal lies 21 meV per atom above another structure of this formula, one from the Materials Project in space group P-1.", "The electrons with a U may settle in several states, and this is the lowest that a search found in this cell."]}, "run_times": {"this_property": ["Our DFT code, r²SCAN+U single point with density of states (22 atoms, 75 k-points, 847-point k-mesh for the density of states, spin-polarised): 56 s on 16 vCPUs (AMD EPYC)."]}}